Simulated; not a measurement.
{"formula": "Pd4AgAu5", "space_group": "P4/mmm", "property": "relaxed structure and formation energy", "method": {"name": "r²SCAN", "program": "dft", "known_error": "On alloys and other crystals with few anions or none in our tests, it missed measured formation enthalpies by 0.05 eV per atom and volumes by 1.5% on average. Its competing phases and elements may have used any of our builds. Put on one zero, their energies agreed within 0.13 meV per atom in nine of ten, but about one magnetic run in fifty ended in another state."}, "notes": ["The values with spin–orbit coupling rest on a further run, with no atom moved. All the others leave it out.", "The hull is built from a list of measured and predicted phases of these elements, in the same method. Most of those were relaxed by a learned potential and then loosely by DFT, which in a few left the potential's cell as it was.", "In our tests the cohesive energies of 22 transition metals missed by 0.4 eV per atom on average, and a compound carries its elements' errors in proportion.", "The states at the Fermi level are averaged over about 0.1 eV.", "A label such as Pd1 counts that element's sites, in the structure's order.", "The formation energy is relative to fcc Pd (ferromagnetic in r²SCAN, unlike the real metal; the moments lower that metal by about 10 meV per Pd atom), fcc Ag and fcc Au.", "Our list of phases has no other structure of this formula, so none was compared."], "structure": {"cell": {"a": 3.227, "c": 15.883}, "sites": [["Pd", "2g", 0, 0, 0.2036], ["Pd", "2g", 0, 0, 0.4013], ["Ag", "1a", 0, 0, 0], ["Au", "1d", 0.5, 0.5, 0.5], ["Au", "2h", 0.5, 0.5, 0.1053], ["Au", "2h", 0.5, 0.5, 0.3029]], "relaxed_in": "r²SCAN", "before_relaxation": {"source": "a calculated one from the Alexandria database", "space_group": "P4/mmm", "cell": {"a": 3.258, "c": 16.058}, "sites": [["Pd", "2g", 0, 0, 0.2039], ["Pd", "2g", 0, 0, 0.4015], ["Ag", "1a", 0, 0, 0], ["Au", "1d", 0.5, 0.5, 0.5], ["Au", "2h", 0.5, 0.5, 0.1056], ["Au", "2h", 0.5, 0.5, 0.303]]}}, "values": {"formation_energy_eV_per_atom": -0.089, "energy_above_hull_meV_per_atom": 31, "cohesive_energy_eV_per_atom": 3.73, "band_gap_eV": 0.0, "states_at_fermi_level_per_eV_per_atom": 0.32, "unenhanced_sommerfeld_coefficient_mJ_per_K2_per_mol_of_atoms": 0.76, "density_g_per_cm3": 15.25, "volume_Å3_per_atom": 16.53, "magnetic_order": "none", "formation_energy_with_spin_orbit_eV_per_atom": -0.091, "band_gap_with_spin_orbit_eV": 0.0, "states_at_fermi_level_with_spin_orbit_per_eV_per_atom": 0.34, "dimensions_of_bonding": 3, "is_polar": false, "nearest_neighbours_Å": {"Pd–Au": 2.76, "Ag–Au": 2.83}, "neighbours": {"Pd1": "8 Au (4 at 2.76 and 4 at 2.77 Å), 5 Pd (1 at 3.14 and 4 at 3.23 Å) and 1 Ag at 3.23 Å", "Pd2": "8 Au at 2.77 Å and 6 Pd (2 at 3.14 and 4 at 3.23 Å)", "Ag": "8 Au at 2.83 Å, 4 Ag at 3.23 Å and 2 Pd at 3.23 Å", "Au1": "8 Pd at 2.77 Å and 6 Au (2 at 3.13 and 4 at 3.23 Å)", "Au2": "4 Pd at 2.76 Å, 4 Ag at 2.83 Å and 5 Au (1 at 3.14 and 4 at 3.23 Å)", "Au3": "8 Pd at 2.77 Å and 6 Au (1 at 3.13, 1 at 3.14 and 4 at 3.23 Å)"}, "lowest_mixture_of_other_formulas": [{"formula": "Pd2AgAu3", "space_group": "Fddd", "share_of_atoms": 0.6, "formation_energy_eV_per_atom": -0.126, "structure_is_from": "Alexandria"}, {"formula": "PdAu", "space_group": "I4_1/amd", "share_of_atoms": 0.4, "formation_energy_eV_per_atom": -0.111, "structure_is_from": "our own calculations"}], "energy_above_that_mixture_meV_per_atom": 31}, "notes_on_the_results": {"notes": ["DFT reaches this structure both by itself and after a learned potential has taken the relaxation's first steps. No distortion of lower symmetry was looked for, except any that an order of spins or orbitals brings, so the crystal may be unstable against one.", "No lower state came from starting with parallel spins."]}, "run_times": {"relaxation_and_ground_state": ["The learned potential PET-MAD, first guess at the structure, which DFT may not use (10 atoms): 12 s on 4 vCPUs (Intel Xeon).", "r²SCAN single point, 6 runs (10 atoms): from 12 s (50 k-points, spin-polarised) to 22 s (512 k-points) on 4 vCPUs (AMD EPYC), summing to 1.8 min.", "r²SCAN relaxation, 2 runs (10 atoms, 256 k-points): 9 s (2 steps) and 13 s (8 steps) on 16 vCPUs (AMD EPYC).", "r²SCAN relaxation (10 atoms, 98 k-points, 5 steps): 18 s on 4 vCPUs (AMD EPYC).", "r²SCAN single point with band energies (10 atoms, 288 k-points, bands at 145 k-points): 13 s on 16 vCPUs (AMD EPYC).", "r²SCAN single point with density of states (10 atoms, 162 k-points, 1,296-point k-mesh for the density of states): 24 s on 4 vCPUs (AMD EPYC).", "r²SCAN+SOC single point with density of states (10 atoms, 162 k-points, 1,296-point k-mesh for the density of states): 37 s on 16 vCPUs (AMD EPYC).", "Together these used 30 vCPU-minutes."]}}